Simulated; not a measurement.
{"material": "amorphous Al₆₅Na₃₅ oxide", "nominal_atomic_percent": {"Al": 30.23, "Na": 16.28, "O": 53.49}, "how_its_cells_were_made": "The learned potential PET-MAD-S 1.6 cooled 6 melts of about 100 atoms (starting temperature 3400 to 3700 K) at 75 to 81 K/ps, with its pressure corrected to DFT's, to 45% of their starting temperature, and then to 300 K in a few ps. VASP, in r²SCAN+rVV10 without spin, then relaxed each glass's atoms and volume at 0 K. Springs kept the hot anions from pairing. So fast a quench leaves more disorder than a real glass has, and the composition may really crystallise or unmix.", "cells": 6, "density": {"method": "The volume that VASP's r²SCAN+rVV10 gave after the learned potential's quench.", "known_error": "It was 4% from the measured density (root mean square) in 45 oxide glasses and dense films.", "g_per_cm3": 2.66}, "thermal_conductivity": {"method": "Calculated by the harmonic theory of Allen and Feldman, in r²SCAN+rVV10 without spin, by our plane-wave PAW DFT code. That relaxed each cell's atoms again at its volume, to 0.003 eV/Å, and found its force constants by perturbation theory, at 500 eV and Γ. They were interpolated to 4×4×4 wavevectors, with the long-ranged forces of the Born charges. A mode's diffusivity sums its couplings to the others by the heat flux, and we gave that sum's delta function a Gaussian's standard deviation of 1.2 to 1.3 meV, which is four spacings of the lower half of the modes. The modes have Bose–Einstein statistics, and the structure is frozen at every temperature. Anharmonicity, the long free paths of sound waves, any electrons' heat and a film's interfaces are left out.", "known_error": "It usually reads low, and it failed its check on films. For about 55 bulk oxide glasses at room temperature, it gave a median 0.8 of the measured value, and 0.65 to 1.1 for eight in ten. About a quarter of those were measured as diffusivities, which we multiplied by our own heat capacities. For 19 oxide and nitride films the median was 0.8 too, but that range was 0.5 to 1.6, and it predicted the changes between one laboratory's films no better than assuming none. In–Zn and In–Ga–Zn oxides read 0.45 to 0.75, and no oxide of Hf or Zr could be checked. Other temperatures are nearly unchecked, and the cold values can be much lower still, as Si₃N₄'s was at 100 K.", "numerical_tests": "In tests on three to fourteen oxide cells each, other k-points, a higher cutoff or HSE06 moved the value at 300 K by under 2%. Twice the atoms moved Al₂O₃'s by 2%, and SiO₂'s by −1 ± 8%. VASP's force constants, with our own sum, agreed within 3% in two cells.", "at_300_k_w_per_m_k": 1.07, "its_standard_error_over_the_cells": 0.02, "by_cell_at_300_k_w_per_m_k": {"1": 1.14, "2": 1.06, "3": 1.1, "4": 1.05, "5": 1.03, "6": 1.03}, "thermal_diffusivity_at_300_k_mm2_per_s": 0.474, "by_temperature_w_per_m_k": {"100 K": 0.512, "150 K": 0.734, "200 K": 0.886, "250 K": 0.993, "300 K": 1.07, "400 K": 1.17, "500 K": 1.22, "600 K": 1.26}}, "minimum_thermal_conductivity": {"method": "Cahill and Pohl's formula, for comparison, with the speeds of sound from Voigt's averages of VASP's r²SCAN+rVV10 elastic constants. For those a learned potential proposed how the ions follow a strain.", "known_error": "For about 75 oxides and nitrides, the value at 300 K was a median 1.0 times the measured one, and 0.7 to 1.6 for eight in ten. Such cells' Young's moduli average about a fifth under the measured ones, so the speeds are probably a tenth low.", "longitudinal_and_transverse_speeds_km_per_s": [6.37, 3.6], "at_300_k_w_per_m_k": 1.2, "at_high_temperature_w_per_m_k": 1.4}, "thermodynamics": {"method": "Our harmonic sums over the same r²SCAN+rVV10 modes of our DFT code, at constant volume.", "known_error": "They weren't checked against measurements. They leave out anharmonicity, expansion, the glass transition and the configurational entropy.", "heat_capacity_j_per_g_k": {"100 K": 0.326, "150 K": 0.503, "200 K": 0.645, "250 K": 0.759, "300 K": 0.847, "400 K": 0.969, "500 K": 1.04, "600 K": 1.09}, "vibrational_entropy_at_300_k_j_per_k_and_mole_of_atoms": 17.1, "zero_point_energy_mev_per_atom": 80.6}, "vibrations": {"method": "Our sums over the same harmonic r²SCAN+rVV10 modes and Allen–Feldman diffusivities of our DFT code, with the cells pooled. A participation ratio is 1 where all atoms share a mode's energy equally.", "known_error": "They weren't checked against measurements. In four cells of various glasses, VASP's wavenumbers agreed within about 5 cm⁻¹ (root mean square). So small a cell describes the lowest band poorly, and overstates a localised mode's participation ratio.", "columns": ["per cent of the modes", "their mean diffusivity in mm²/s", "per cent of the conductivity at 300 K", "their mean participation ratio at Γ", "per cent of the infrared intensity at Γ, by the Born charges of every cell"], "by_wavenumber_per_cm": {"0 to 100": [6.1, 0.751, 13.7, 0.24, 1.1], "100 to 200": [17.0, 0.567, 28.1, 0.33, 3.3], "200 to 300": [16.5, 0.548, 24.4, 0.45, 5.0], "300 to 400": [13.9, 0.491, 16.6, 0.48, 7.5], "400 to 500": [9.4, 0.34, 6.8, 0.43, 7.0], "500 to 600": [7.6, 0.256, 3.4, 0.29, 8.1], "600 to 700": [9.3, 0.245, 3.2, 0.3, 18.1], "700 to 800": [7.7, 0.209, 1.9, 0.23, 20.7], "800 to 900": [7.6, 0.202, 1.3, 0.17, 19.8], "900 to 1000": [4.4, 0.228, 0.7, 0.12, 8.1], "1000 to 1100": [0.6, 0.1, 0.0, 0.03, 1.4]}}, "dielectric_response": {"method": "Perturbation theory in r²SCAN+rVV10 by our DFT code, on a shifted 2×2×2 mesh, with the ions' part from the harmonic modes at Γ. One soft mode can dominate that part in a cell, so these are medians over every cell.", "known_error": "These weren't themselves checked against measurements. In 356 oxide cells both constants were a median 2% above those of a method in VASP, whose static constant erred by about 25% against measured oxides. That one was 1.6 to 1.8 times too high for five of nine films with much La or Zr, and only 0.4 to 0.6 of the four highest measured constants, those of Nb₂O₅, SrTa₂O₆, LaLuO₃ and a bismuth borate.", "electronic_dielectric_constant": 2.49, "static_dielectric_constant": 7.27, "mean_born_charges_e": {"Al": 2.47, "Na": 1.06, "O": -1.72}}, "run_times": ["r²SCAN+rVV10 relaxation, perturbation theory with a field and Allen–Feldman sums in our DFT code, 6 runs (99 to 103 atoms): 359 to 487 s each on 16 vCPUs (AMD EPYC)."]}